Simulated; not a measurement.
{"material": "amorphous Si₁₀Se₉₀", "family": "infrared chalcogenide glasses", "design": {"base": "Se", "second": "Si", "second_percent": 10, "third": null, "third_percent": 0, "fourth": null, "fourth_percent": 0}, "nominal_atomic_percent": {"Se": 90.0, "Si": 10.0}, "method": "One cell of this glass, which learned potentials quenched from the melt and DFT then relaxed. One cell's values scatter about the glass's. The melts were cooled under a load, which was chosen to bring six trial glasses near their measured densities. So fast a quench leaves more disorder than a real glass has, and the composition may really crystallise or unmix. VASP then calculated the cells in r²SCAN+rVV10 at one k-point, without spin. A cell counts as relaxed if no force is over 0.15 eV/Å. A learned potential proposes how the ions follow a strain or a field, and directions in which it slides are pinned. That can leave one cell's modulus a fifth too high. The moduli are Voigt's averages, an upper bound. Neighbours are counted within 0.4 Å of the sum of their covalent radii but not across four-membered rings, and their means are over the atoms. The mean bond length averages each kind of bond's median. The formation energy is from the elements' crystals and molecules, whose runs had their own cutoff and k-meshes, with no correction. The electrons' responses are plain r²SCAN's. The spectrum is of independent electrons on a finer mesh, with the empty bands raised by HSE06's shift. Tauc's line is fitted where α is 100,000 to 400,000 per cm. The index is at 1550 nm, from that spectrum alone. The index leaves out the defects' absorption, below the Tauc gap or under 0.25 eV in r²SCAN. A nearly gapless cell's index can be a fifth from the others'.", "check_against_measurements": {"summary": "Against measurements on chalcogenide films and glasses, this method's mean error, and its root-mean-square error in a change, were: density 3% low and 4% (32 cases, and 1 with no value); Young's modulus 14% low and 20% (32 cases); index 7% high and 11% (18 cases); dielectric constant κ 4% high and 24% (8 cases, and 2 with no value); Tauc gap 22% low and 29% (27 cases). Over amorphous materials of all sorts, they were 1% high and 2% for 50 bond lengths, and 1% high and 13% for 53 coordination numbers. Between like materials the Tauc gap did no better than predicting no change. There were too few cases to judge dielectric constant κ. No formation energy or thermal conductivity was compared.", "properties": {"density": {"bar": "met", "least_change_taken_as_resolved": "10%"}, "Young's modulus": {"bar": "missed, with an error in a change of 20%, against a bar of 13% and 44% for predicting no change", "least_change_taken_as_resolved": "22%"}, "refractive index": {"bar": "missed, with an error in a change of 11%, against a bar of 3.5% and 22% for predicting no change", "least_change_taken_as_resolved": "13%"}, "mean bond length": {"bar": "missed, with an error in a change of 2.7% among films, against a bar of 2% and 22% for predicting no change", "least_change_taken_as_resolved": "4%"}, "mean coordination number": {"bar": "missed, with an error in a change of 13% (15% among films), against a bar of 10% and 69% for predicting no change", "least_change_taken_as_resolved": "17%"}}, "failed": {"Tauc gap, between like materials": "an error in a change of 29%, against a bar of 9% and 24% for predicting no change"}}, "atoms_in_the_cell": {"Se": 90, "Si": 10}, "density_g_per_cm3": 4.013, "youngs_modulus_gpa": 12.917, "mean_coordination": 2.2, "mean_bond_length_angstrom": 2.335, "formation_energy_ev_per_atom": -0.063, "bulk_modulus_gpa": 11.143, "shear_modulus_gpa": 4.942, "failures": [], "structure_from_the_learned_potential": {"cubic_cell_side_angstrom": 14.548, "positions_angstrom": {"Se": [[7.387, 9.916, 4.098], [10.61, 2.201, 0.254], [9.523, 2.68, 8.784], [4.044, 13.092, 10.478], [3.924, 9.933, 2.059], [8.032, 0.602, 2.161], [13.878, 12.366, 0.306], [3.027, 1.203, 7.808], [0.312, 7.659, 13.112], [4.162, 8.481, 13.17], [0.885, 7.483, 3.86], [10.427, 0.489, 11.024], [0.896, 1.159, 8.883], [7.326, 7.896, 7.84], [3.375, 2.054, 11.413], [10.397, 3.247, 3.721], [4.377, 9.508, 9.226], [12.417, 1.861, 11.053], [10.703, 7.089, 9.632], [0.236, 3.888, 11.434], [3.828, 13.157, 3.101], [6.275, 4.068, 7.862], [4.665, 4.371, 4.482], [1.805, 1.47, 0.194], [7.036, 6.142, 12.203], [13.822, 2.431, 2.294], [5.139, 14.487, 4.52], [2.032, 6.363, 9.716], [11.565, 14.538, 7.261], [6.885, 2.905, 12.757], [6.886, 6.057, 14.541], [3.18, 2.455, 1.789], [5.005, 10.729, 7.359], [2.542, 1.595, 3.923], [0.886, 8.966, 0.437], [5.254, 7.336, 8.717], [9.449, 0.93, 7.139], [0.135, 12.255, 7.129], [7.764, 12.88, 2.852], [12.298, 8.771, 2.016], [12.305, 5.3, 1.033], [11.246, 12.423, 8.312], [3.326, 10.715, 5.73], [14.041, 1.711, 5.382], [13.674, 13.142, 11.065], [8.728, 8.399, 9.684], [10.757, 10.375, 1.207], [13.314, 11.784, 5.138], [2.618, 4.396, 8.499], [1.409, 3.143, 5.252], [7.166, 10.754, 0.284], [13.599, 8.357, 8.339], [0.355, 11.149, 3.6], [11.917, 8.117, 5.666], [7.544, 11.8, 9.402], [7.441, 9.793, 12.683], [12.684, 3.065, 6.671], [7.592, 8.267, 2.458], [7.062, 13.213, 5.061], [6.598, 3.623, 0.382], [0.633, 13.001, 2.165], [6.387, 0.905, 9.345], [0.988, 9.017, 7.003], [5.728, 6.355, 4.91], [11.795, 4.567, 5.109], [8.595, 4.471, 7.626], [1.77, 7.04, 6.114], [11.125, 7.492, 3.582], [4.516, 13.452, 0.83], [10.023, 5.859, 0.347], [10.549, 11.225, 11.574], [5.435, 4.468, 11.712], [1.394, 5.748, 2.476], [9.498, 10.748, 4.854], [13.573, 0.473, 12.549], [3.467, 6.219, 1.315], [2.189, 12.75, 6.271], [14.33, 5.832, 10.025], [13.901, 9.839, 10.143], [0.025, 2.991, 0.067], [10.124, 9.386, 6.616], [11.58, 13.94, 2.921], [10.643, 5.4, 11.217], [7.794, 6.308, 3.738], [5.802, 2.815, 5.967], [1.154, 9.019, 11.38], [10.224, 13.251, 14.306], [7.376, 13.526, 12.415], [3.838, 10.823, 12.994], [10.499, 7.032, 13.009]], "Si": [[10.131, 0.281, 1.382], [3.075, 8.352, 0.624], [11.45, 13.052, 10.499], [4.892, 11.228, 0.412], [6.308, 13.429, 10.397], [11.761, 3.282, 1.886], [11.766, 12.426, 1.206], [1.76, 2.923, 10.041], [4.156, 0.704, 9.739], [8.29, 11.606, 11.557]]}}, "structure_relaxed_by_dft": {"cubic_cell_side_angstrom": 14.514, "positions_angstrom": {"Se": [[7.507, 9.831, 4.015], [10.589, 2.299, 0.273], [9.442, 2.694, 8.665], [3.954, 12.922, 10.362], [3.991, 9.79, 2.052], [7.997, 0.683, 2.266], [13.859, 12.379, 0.369], [2.915, 1.267, 7.847], [0.252, 7.728, 13.093], [4.17, 8.38, 13.1], [0.937, 7.473, 3.952], [10.322, 0.518, 11.006], [0.747, 1.313, 8.854], [7.309, 7.907, 7.743], [3.206, 1.832, 11.517], [10.415, 3.482, 3.676], [4.351, 9.55, 9.075], [12.305, 1.902, 11.028], [10.676, 7.091, 9.321], [0.218, 3.967, 11.517], [3.978, 12.928, 3.163], [6.268, 4.144, 7.771], [4.524, 4.452, 4.442], [1.804, 1.382, 0.318], [7.094, 5.891, 12.188], [13.832, 2.621, 2.364], [5.215, 14.287, 4.595], [2.094, 6.387, 9.808], [11.496, 14.458, 7.201], [6.791, 2.709, 13.066], [6.51, 6.104, 14.421], [3.267, 2.274, 1.909], [4.999, 10.708, 7.165], [2.584, 1.435, 4.02], [0.915, 8.998, 0.44], [5.198, 7.37, 8.591], [9.355, 0.855, 7.12], [0.123, 12.316, 7.197], [7.875, 12.884, 2.83], [12.269, 8.767, 1.851], [12.351, 5.384, 0.852], [11.194, 12.378, 8.32], [3.213, 10.754, 5.649], [13.921, 1.671, 5.364], [13.593, 13.173, 11.061], [8.717, 8.38, 9.579], [10.74, 10.455, 1.225], [13.233, 11.845, 5.217], [2.762, 4.386, 8.698], [1.397, 3.018, 5.266], [7.235, 10.555, 0.234], [13.585, 8.355, 8.344], [0.261, 11.107, 3.686], [12.105, 8.19, 5.491], [7.529, 11.742, 9.334], [7.445, 9.64, 12.582], [12.59, 3.035, 6.671], [7.695, 8.08, 2.46], [7.202, 13.049, 5.067], [6.401, 3.734, 0.59], [0.619, 12.975, 2.253], [6.247, 0.86, 9.34], [1.034, 9.034, 7.035], [5.656, 6.371, 4.94], [11.811, 4.674, 5.168], [8.595, 4.428, 7.36], [1.903, 7.075, 6.199], [11.154, 7.529, 3.474], [4.621, 13.322, 0.882], [10.146, 5.956, 0.056], [10.484, 11.252, 11.637], [5.566, 4.162, 11.664], [1.317, 5.734, 2.515], [9.62, 10.683, 4.727], [13.461, 0.532, 12.527], [3.373, 6.112, 1.305], [2.144, 12.818, 6.27], [14.339, 5.844, 10.014], [13.834, 9.877, 10.127], [0.196, 3.087, 0.17], [10.252, 9.306, 6.493], [11.612, 14.057, 2.937], [10.648, 5.363, 10.873], [7.781, 6.205, 3.882], [5.532, 2.845, 6.037], [1.129, 9.087, 11.357], [10.133, 13.331, 14.343], [7.21, 13.382, 12.396], [3.882, 10.735, 12.956], [10.651, 7.034, 12.644]], "Si": [[10.095, 0.41, 1.454], [3.071, 8.261, 0.59], [11.368, 13.055, 10.5], [4.964, 11.096, 0.407], [6.213, 13.317, 10.328], [11.781, 3.422, 1.842], [11.732, 12.517, 1.232], [1.711, 2.923, 10.148], [4.008, 0.614, 9.754], [8.221, 11.528, 11.51]]}}, "run_times": ["melt and quench on a learned NEP in LAMMPS, and an anneal on PET-MAD-S 1.6, 6 runs (100 atoms): 737 to 1,144 s each on 4 vCPUs (AMD EPYC, Intel Xeon).", "r²SCAN+rVV10 relaxation in VASP, 6 runs (100 atoms): 300 to 2,582 s each on 16 vCPUs (AMD EPYC, Intel Xeon).", "r²SCAN response to a field in VASP, 4 runs (100 atoms): 976 to 1,307 s each on 16 vCPUs (Intel Xeon).", "r²SCAN+rVV10 force constants in VASP, 4 runs (100 atoms): 423 to 689 s each on 16 vCPUs (AMD EPYC, Intel Xeon).", "r²SCAN+rVV10 elastic constants in VASP, with no result: 985 s on 16 vCPUs (Intel Xeon).", "HSE06 levels in VASP, 4 runs (100 atoms): 182 to 258 s each on 16 vCPUs (AMD EPYC).", "r²SCAN optical spectrum in VASP, 4 runs (100 atoms): 387 to 825 s each on 16 vCPUs (AMD EPYC, Intel Xeon).", "r²SCAN+rVV10 elastic constants in VASP, 5 runs (100 atoms): 730 to 1,579 s each on 16 vCPUs (AMD EPYC, Intel Xeon)."]}